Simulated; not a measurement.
{"formula": "LaNiRhSnAs", "space_group": "P4/nmm", "property": "optical response and colour of a metal", "method": {"name": "r²SCAN", "program": "dft", "known_error": "In our tests on 21 metals, its reflectance near 633 nm missed the measured one by 4 percentage points in the median, but by 19 to 28 in copper, TiN and AuAl₂, and in an earlier test by 38 in VN."}, "notes": ["The spectrum is that of independent particles, without local fields or spin–orbit coupling. The free electrons' damping isn't calculated, but taken as 0.1 eV. The transitions between bands are smeared by 0.1 eV, and their lifetimes, which would smooth peaks and dips, are left out.", "A reflectance is a flat surface's at normal incidence, and the colour is that of its mirror reflection in daylight. They and ε are means over polarisations. The film is free-standing and has that mean ε, and the sunlight is AM1.5G. The sphere is far smaller than the wavelength, and a value for a range is a mean over photon energy.", "r²SCAN misplaces the f levels of La, so the transitions from or to them are unreliable.", "The lowest plasmon is taken as the first energy at which ε₁ rises through zero with an ε₂ under 2, or under 5 if that zero is sharp. The strongest peak of energy loss can lie far higher. Over 8 eV ε₁ often grazes zero, so the plasmon can be many eV wide, and another zero could have counted. Its energy hasn't been tested against measurement."], "structure": {"origin_choice": 2, "cell": {"a": 4.321, "c": 10.359}, "sites": [["La", "2c", 0.25, 0.25, 0.222], ["Ni", "2a", 0.75, 0.25, 0], ["Rh", "2c", 0.25, 0.25, 0.6507], ["Sn", "2b", 0.75, 0.25, 0.5], ["As", "2c", 0.25, 0.25, 0.8869]], "relaxed_in": "r²SCAN", "starting_structure": "a calculated one from the Open Quantum Materials Database"}, "values": {"unscreened_plasma_energy_of_free_electrons_eV": 4.44, "least_unscreened_plasma_energy_over_polarisations_eV": 3.87, "polarisation_of_plasmon_and_onset": "across c", "lowest_plasmon_eV": 14.52, "interband_onset_eV": null, "reflectance_percent": {"450 nm": 41, "550 nm": 43, "633 nm": 45, "650 nm": 46}, "permittivity_at_633_nm": {"ε1": 0.18, "ε2": 12}, "interband_ε2": {"0.5 eV": 48, "0.75 eV": 26, "1 eV": 18, "1.25 eV": 15, "1.5 eV": 14, "2 eV": 12, "3 eV": 8.4, "5 eV": 8.5}, "colour_CIELAB": {"L*": 72, "a*": -1, "b*": 3, "C*": 3}, "sunlight_absorbed_by_an_opaque_piece_percent": 46, "daylight_through_a_10_nm_film_percent": 35, "width_of_hyperbolic_range_eV": 0.0, "absorption_of_a_small_sphere_in_water_um2_per_um3": {"400 to 700 nm": 21, "700 to 1350 nm": 8.4}, "mean_interband_ε2_from_800_to_2500_nm": 22}, "ground_state": {"method": "r²SCAN", "program": "dft", "energy_above_hull_meV_per_atom": 63, "magnetic_order": "none"}, "notes_on_the_results": {"notes": ["The free electrons' plasma energy is 4.44 eV (4.7 across c and 3.9 along c). The plasmon is given for light polarised across c, where the crystal conducts best. That polarisation's ε₁ first rises through zero at 1.45 eV, but with an ε₂ of 16 that is too damped to count as a plasmon. The lowest zero that is sharp, or has little loss, is the plasmon at 14.52 eV.", "For light polarised across c, the ε₂ of the transitions between bands is already over 1 at 0.3 eV, the lowest energy that is looked at, so no onset is given. A clear window, in which it stays under 1 just above the plasmon, is looked for only where the plasmon lies under 5 eV.", "At 633 nm, depending on the polarisation, it reflects 48% across c and 39% along c, a contrast of 9 points.", "The absorption of a small sphere of it in water has no strong, clear peak between 0.5 and 5 eV, but rises to 48 μm² per μm³ by 5 eV. The sphere's plasmon needs ε₁ near −3.5 and a small ε₂.", "From 6.02 eV to 6.42 eV, ε₁ is negative for one polarisation and positive for another, and that is the widest of several such stretches. But to count as hyperbolic it has to be larger in size than ε₂ in both, and no such range is 0.05 eV wide. Within that stretch it comes nearest at 6.26 eV, where ε is 0.49 + 8.2i across c and −0.45 + 7.7i along c."]}, "run_times": {"this_property": ["r²SCAN single point with independent-particle optics (10 atoms, 294 k-points, 147-point k-mesh for the optics, 179 bands, k·p interpolation between the k-points): 2.2 min on 4 vCPUs (AMD EPYC)."]}}